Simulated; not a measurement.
{"formula": "LaRh6GeSi3", "space_group": "P-6m2", "property": "optical response and colour of a metal", "method": {"name": "r²SCAN", "program": "dft", "known_error": "In our tests on 21 metals, its reflectance near 633 nm missed the measured one by 4 percentage points in the median, but by 19 to 28 in copper, TiN and AuAl₂, and in an earlier test by 38 in VN."}, "notes": ["The spectrum is that of independent particles, without local fields or spin–orbit coupling. The free electrons' damping isn't calculated, but taken as 0.1 eV. The transitions between bands are smeared by 0.1 eV, and their lifetimes, which would smooth peaks and dips, are left out.", "A reflectance is a flat surface's at normal incidence, and the colour is that of its mirror reflection in daylight. They and ε are means over polarisations. The film is free-standing and has that mean ε, and the sunlight is AM1.5G. The sphere is far smaller than the wavelength, and a value for a range is a mean over photon energy.", "r²SCAN misplaces the f levels of La, so the transitions from or to them are unreliable.", "The lowest plasmon is taken as the first energy at which ε₁ rises through zero with an ε₂ under 2, or under 5 if that zero is sharp. The strongest peak of energy loss can lie far higher. Over 8 eV ε₁ often grazes zero, so the plasmon can be many eV wide, and another zero could have counted. Its energy hasn't been tested against measurement."], "values": {"unscreened_plasma_energy_of_free_electrons_eV": 3.29, "least_unscreened_plasma_energy_over_polarisations_eV": 2.98, "polarisation_of_plasmon_and_onset": "along c", "lowest_plasmon_eV": 17.81, "interband_onset_eV": null, "reflectance_percent": {"450 nm": 49, "550 nm": 52, "633 nm": 56, "650 nm": 57}, "permittivity_at_633_nm": {"ε1": 2.5, "ε2": 24}, "interband_ε2": {"0.5 eV": 21, "0.75 eV": 36, "1 eV": 28, "1.25 eV": 26, "1.5 eV": 24, "2 eV": 23, "3 eV": 15, "5 eV": 8.6}, "colour_CIELAB": {"L*": 78, "a*": 1, "b*": 4, "C*": 4}, "sunlight_absorbed_by_an_opaque_piece_percent": 46, "daylight_through_a_10_nm_film_percent": 21, "width_of_hyperbolic_range_eV": 0.0, "absorption_of_a_small_sphere_in_water_um2_per_um3": {"400 to 700 nm": 13, "700 to 1350 nm": 4.0}, "mean_interband_ε2_from_800_to_2500_nm": 29}, "structure": {"cell": {"a": 7.059, "c": 3.833}, "sites": [["La", "1a", 0, 0, 0], ["Rh", "3j", 0.5349, 0.4651, 0], ["Rh", "3k", 0.1977, 0.8023, 0.5], ["Ge", "1c", "1/3", "2/3", 0], ["Si", "3k", 0.796, 0.204, 0.5]], "relaxed_in": "r²SCAN", "starting_structure": "a calculated one from the Open Quantum Materials Database"}, "ground_state": {"method": "r²SCAN", "program": "dft", "energy_above_hull_meV_per_atom": 42, "magnetic_order": "none"}, "notes_on_the_results": {"notes": ["The free electrons' plasma energy is 3.29 eV (3.0 across c and 3.8 along c). The plasmon is given for light polarised along c, where the crystal conducts best. That polarisation's ε₁ first rises through zero at 0.77 eV, but with an ε₂ of 19 that is too damped to count as a plasmon. The lowest zero that is sharp, or has little loss, is the plasmon at 17.81 eV.", "Up to 8 eV, the mean ε₂ of the transitions between bands has local peaks of 37 at 0.7 eV and 30 at 1.8 eV. For light polarised along c, the ε₂ of the transitions between bands is already over 1 at 0.3 eV, the lowest energy that is looked at, so no onset is given. A clear window, in which it stays under 1 just above the plasmon, is looked for only where the plasmon lies under 5 eV.", "At 633 nm, by axis, ε is −0.35 + 24i across c and 8.1 + 25i along c. Depending on the polarisation, it reflects 57% across c and 54% along c, a contrast of 3 points.", "The absorption of a small sphere of it in water has no strong, clear peak between 0.5 and 5 eV, but rises to 46 μm² per μm³ by 5 eV. The sphere's plasmon needs ε₁ near −3.5 and a small ε₂.", "From 4.30 eV to 6.69 eV, ε₁ is negative for one polarisation and positive for another, and that is the widest of several such stretches. But to count as hyperbolic it has to be larger in size than ε₂ in both, and no such range is 0.05 eV wide. Within that stretch it comes nearest at 5.12 eV, where ε is 2.4 + 8.3i across c and −2.9 + 10i along c."]}, "run_times": {"this_property": ["r²SCAN single point with independent-particle optics (11 atoms, 396 k-points, 164 bands, k·p interpolation between the k-points): 1.9 min on 4 vCPUs (AMD EPYC)."]}}